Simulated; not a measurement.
{"formula": "GaTiTaO6", "space_group": "P4_2nm", "property": "refractive index and optical absorption", "method": {"name": "r²SCAN by independent particles, moved to HSE06's gap, without excitons, local fields, phonons or spin–orbit coupling", "program": "dft", "known_error": "In our tests on 54 crystals with direct gaps over 1.2 eV, it missed the refractive index measured below the gap by 3% on average, while Abbe numbers were about a quarter too high, and absorption near the edge was often only half the measured."}, "notes": ["The onsets share the error of HSE06's gap. In our tests on 25 oxides of early transition metals to which it gave 2 to 4 eV, HSE06 missed the measured gap, mostly an edge of absorption, by 0.4 eV on average, and was usually too wide.", "The remaining notes are on the crystal's structure and ground state.", "The gap in r²SCAN is typically 20 to 30% too narrow, by our tests."], "values": {"refractive_index_at_long_wavelengths": 2.22, "electronic_permittivity": 4.91, "refractive_index_at_589_nm": 2.29, "refractive_index_at_589_nm_by_polarisation": {"across c": 2.24, "along c": 2.37}, "birefringence_at_long_wavelengths": 0.126, "birefringence_at_589_nm": 0.133, "abbe_number": 24, "onset_of_direct_absorption_at_1_per_μm_eV": 4.35, "onset_above_band_gap_eV": 0.84, "onset_of_direct_absorption_at_10_per_μm_eV": 4.66, "direct_absorption_at_589_nm_per_μm": 0, "efficiency_of_an_ideal_solar_cell_0.5_μm_thick_by_direct_absorption_percent": 0.0}, "structure": {"cell": {"a": 4.624, "c": 8.992}, "sites": [["Ga", "2a", 0, 0, 0], ["Ti", "2a", 0, 0, 0.332], ["Ta", "2a", 0, 0, 0.666], ["O", "4c", 0.1953, 0.1953, 0.1673], ["O", "4c", 0.1955, 0.1955, 0.4982], ["O", "4c", 0.199, 0.199, 0.8321]], "relaxed_in": "r²SCAN", "starting_structure": "a calculated one from the Materials Project"}, "ground_state": {"method": "r²SCAN", "program": "dft", "energy_above_hull_meV_per_atom": 24, "magnetic_order": "none"}, "notes_on_the_results": {"notes": ["Every transition is moved up by 1.18 eV, which makes the least direct gap 3.51 eV, as in HSE06. That is also its band gap.", "The transition across r²SCAN's least direct gap, at Γ, is forbidden or nearly so: its Kane energy 2|p|²/m is under 0.01 eV. The first transition at that point whose mean Kane energy is 1 eV or more lies 1.72 eV higher.", "Direct absorption that is under 1 per μm, but can still matter in a thick piece, begins at the least direct gap of 3.51 eV.", "Some polarisation reaches 1 per μm at 4.31 eV, and at 4.44 eV all of them do, a spread of 0.13 eV. By axis, it is first reached at 4.31 eV across c and 4.44 eV along c.", "Up to 11 eV, the mean ε₂, smoothed, has peaks of 7.5 at 5.3 eV, 6.6 at 7.0 eV and 5.2 at 8.2 eV."]}, "run_times": {"this_property": ["HSE06 single point with band energies (18 atoms, 75 k-points, bands at 2 k-points): 30 s on 16 vCPUs (AMD EPYC).", "r²SCAN single point with independent-particle optics, 2 runs (18 atoms, 100 k-points): 20 s (1 k-point for the optics, 45 empty bands) and 5.8 min (66 empty bands) on 4 vCPUs (AMD EPYC).", "Together these used 32 vCPU-minutes."]}}